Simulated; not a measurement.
{"formula": "C5H4N2O5Sr", "space_group": "P2_1/c", "property": "refractive index and optical absorption", "method": {"name": "r²SCAN+rVV10 by independent particles, moved to HSE06's gap, without excitons, local fields, phonons or spin–orbit coupling", "program": "dft", "known_error": "In our tests on 54 crystals with direct gaps over 1.2 eV, it missed the refractive index measured below the gap by 3% on average, while Abbe numbers were about a quarter too high, and absorption near the edge was often only half the measured."}, "notes": ["Local fields, which are strong in a molecule or a molecular ion, would lower the index most along its bonds, and can halve the birefringence, though they hardly changed a carbonate's.", "The remaining notes are on the crystal's structure and ground state.", "The gap in r²SCAN+rVV10 is typically 20 to 30% too narrow, by our tests."], "structure": {"cell": {"a": 9.19, "b": 11.991, "c": 6.075, "beta": 98.57}, "sites": [["Sr", "4e", 0.0082, 0.1212, 0.2341], ["C", "4e", 0.1854, 0.1299, 0.7652], ["C", "4e", 0.2843, 0.5116, 0.6947], ["C", "4e", 0.3474, 0.1272, 0.778], ["C", "4e", 0.4202, 0.5779, 0.7011], ["C", "4e", 0.436, 0.0388, 0.7393], ["O", "4e", 0.1145, 0.0571, 0.6433], ["O", "4e", 0.1295, 0.2008, 0.8811], ["O", "4e", 0.1486, 0.708, 0.9702], ["O", "4e", 0.1609, 0.5563, 0.6168], ["O", "4e", 0.2946, 0.086, 0.2663], ["N", "4e", 0.42, 0.6852, 0.6348], ["N", "4e", 0.4387, 0.2123, 0.8541], ["H", "4e", 0.1515, 0.6567, 0.8458], ["H", "4e", 0.2487, 0.7374, 0.0161], ["H", "4e", 0.401, 0.5436, 0.1838], ["H", "4e", 0.4065, 0.2063, 0.3678]], "relaxed_in": "r²SCAN+rVV10", "starting_structure": "a measured one from the Crystallography Open Database"}, "values": {"refractive_index_at_long_wavelengths": 1.77, "electronic_permittivity": 3.12, "refractive_index_at_589_nm": 1.8, "refractive_index_at_589_nm_by_polarisation": {"along c": 1.62, "along b": 1.86, "perpendicular to the bc plane": 1.92}, "birefringence_at_long_wavelengths": 0.271, "birefringence_at_589_nm": 0.303, "abbe_number": 29, "onset_of_direct_absorption_at_1_per_μm_eV": 4.85, "onset_above_band_gap_eV": 0.1, "onset_of_direct_absorption_at_10_per_μm_eV": 4.94, "direct_absorption_at_589_nm_per_μm": 0, "efficiency_of_an_ideal_solar_cell_0.5_μm_thick_by_direct_absorption_percent": 0.0}, "ground_state": {"method": "r²SCAN+rVV10", "program": "dft", "energy_above_hull_meV_per_atom": 150, "magnetic_order": "none"}, "notes_on_the_results": {"notes": ["Every transition is moved up by 0.91 eV, which makes the least direct gap 4.79 eV, as in HSE06. The band gap in HSE06 is 4.75 eV, and without phonons nothing is absorbed between the two.", "The transition across r²SCAN+rVV10's least direct gap, at Γ, is forbidden or nearly so: its Kane energy 2|p|²/m is under 0.01 eV. The first transition at that point whose mean Kane energy is 1 eV or more lies 0.77 eV higher.", "Some polarisation reaches 1 per μm at 4.83 eV, and at 4.98 eV all of them do, a spread of 0.15 eV. The first polarisation lies nearly perpendicular to the bc plane and the last at 3° from c, 84° apart.", "Up to 12 eV, the mean ε₂, smoothed by 0.1 eV, has peaks of 4.3 at 6.1 eV and 2.4 at 10.0 eV.", "The onsets share the error of HSE06's gap. In our tests on crystals other than halides to which it gave 4 to 6 eV, HSE06 missed 14 measured band gaps by 0.4 eV on average, nearly always too narrow, and 28 edges of absorption by as much, either way."]}, "run_times": {"this_property": ["HSE06 single point with band energies (68 atoms, 12 k-points, bands at 7 k-points): 32 s on 32 vCPUs (AMD EPYC).", "r²SCAN+rVV10 single point with independent-particle optics (68 atoms, 24 k-points, 330 bands, k·p interpolation between the k-points): 65 s on 16 vCPUs (AMD EPYC).", "r²SCAN+rVV10 single point with independent-particle optics (68 atoms, 24 k-points, 1 k-point for the optics, 122 empty bands): 39 s on 16 vCPUs (AMD EPYC).", "Together these used 45 vCPU-minutes."]}}